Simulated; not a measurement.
{"formula": "CuZnPdF6", "space_group": "P-31c", "property": "relaxed structure and formation energy", "method": {"name": "r²SCAN", "program": "dft", "known_error": "On oxides and halides in our tests, it missed measured formation enthalpies by 0.07 eV per atom and volumes by 1% on average. Its competing phases and elements may have used any of our builds. Put on one zero, their energies agreed within 0.13 meV per atom in nine of ten, but about one magnetic run in fifty ended in another state."}, "notes": ["A learned potential took the relaxation's first steps, and DFT finished it. No distortion of lower symmetry was looked for, except any that an order of spins or orbitals brings, so the crystal may be unstable against one.", "The hull is built from a list of measured and predicted phases of these elements, in the same method. Most of those were relaxed by a learned potential and then loosely by DFT, which in a few left the potential's cell as it was.", "In our tests the cohesive energies of 22 transition metals missed by 0.4 eV per atom on average, and a compound carries its elements' errors in proportion.", "Through its 6 F, Cu shares edges with 3 Zn, and corners with 6 Pd. Through its 6 F, Zn shares edges with 3 Cu, and corners with 6 Pd. Through its 6 F, Pd shares corners with 6 Cu and 6 Zn.", "Our list of phases has no other structure of this formula, so none was compared.", "r²SCAN can choose the wrong magnetic order, or give one to a crystal that really has none."], "caution": "Some of these results are doubtful; see the notes after them.", "structure": {"cell": {"a": 5.237, "c": 9.222}, "sites": [["Cu", "2c", "1/3", "2/3", 0.25], ["Zn", "2d", "2/3", "1/3", 0.25], ["Pd", "2b", 0, 0, 0], ["F", "12i", 0.002, 0.3471, 0.1334]], "relaxed_in": "r²SCAN", "before_relaxation": {"source": "a calculated one from the Alexandria database", "space_group": "P-31c", "cell": {"a": 5.292, "c": 9.355}, "sites": [["Cu", "2c", "1/3", "2/3", 0.25], ["Zn", "2d", "2/3", "1/3", 0.25], ["Pd", "2b", 0, 0, 0], ["F", "12i", 0.0028, 0.3422, 0.1328]]}}, "values": {"formation_energy_eV_per_atom": -1.911, "energy_above_hull_meV_per_atom": 34, "cohesive_energy_eV_per_atom": 3.55, "band_gap_eV": 0.69, "gap_is_direct": false, "least_direct_gap_eV": 0.79, "density_g_per_cm3": 5.3, "volume_Å3_per_atom": 12.17, "magnetic_order": "ferrimagnetic", "kind_of_order_is_decided_in_this_method": false, "net_moment_μB_per_formula_unit": 1.0, "dimensions_of_bonding": 3, "is_polar": false, "nearest_neighbours_Å": {"Cu–F": 2.02, "Zn–F": 2.03, "Pd–F": 2.19}, "neighbours": {"Cu": "6 F at 2.02 Å [CuF₆ octahedron, angles 84 to 94°]", "Zn": "6 F at 2.03 Å [ZnF₆ octahedron, angles 83 to 95°]", "Pd": "6 F at 2.19 Å [PdF₆ octahedron]", "F": "1 Cu at 2.02 Å, 1 Zn at 2.03 Å and 1 Pd at 2.19 Å"}, "shortest_distances_of_other_pairs_Å": {"Cu–Zn": 3.02, "Cu–Pd": 3.8, "Zn–Pd": 3.8}, "lowest_mixture_of_other_formulas": [{"formula": "CuF2", "space_group": "P2_1/c", "share_of_atoms": 0.333, "formation_energy_eV_per_atom": -1.833, "structure_is_from": "the Materials Project"}, {"formula": "PdF2", "space_group": "Pa-3", "share_of_atoms": 0.333, "formation_energy_eV_per_atom": -1.412, "structure_is_from": "the Materials Project"}, {"formula": "ZnF2", "space_group": "P4_2/mnm", "share_of_atoms": 0.333, "formation_energy_eV_per_atom": -2.591, "structure_is_from": "the Materials Project"}], "energy_above_that_mixture_meV_per_atom": 34}, "notes_on_the_results": {"notes": ["The formation energy is relative to fcc Cu, hcp Zn, fcc Pd (ferromagnetic in r²SCAN, unlike the real metal; the moments lower that metal by about 10 meV per Pd atom) and F₂ molecules.", "The PdF₂ in the mixture lies 2 meV per atom below its usual form, which is in space group P4_2/mnm (COD 2310524).", "The magnetic order is undecided, since the lowest states are too close to rank with confidence.", "A distortion to a lower symmetry strains the crystal by up to 2.9% and shifts atoms by up to 0.07 Å, which is averaged out in the structure that is given. Before that averaging, Cu has 6 F (2 at 1.89 and 4 at 2.08 Å); Pd has 6 F (2 at 2.17, 2 at 2.18 and 2 at 2.22 Å).", "The band gap is indirect, from Γ to a point near k = (0.41, −0.2, 0.47). Both edges of the gap belong to the majority spin. The least direct gap within one spin lies at Γ. Here k is in the reciprocal axes of the conventional cell.", "Without a U, the gap in r²SCAN of a compound with moments on an open d shell can be several times too narrow."]}, "run_times": {"relaxation_and_ground_state": ["The learned potential PET-MAD, first guess at the structure, which DFT may not use (18 atoms): 13 s on 4 vCPUs (AMD EPYC).", "r²SCAN single point (18 atoms, 48 k-points, spin-polarised): 38 s on 4 vCPUs (AMD EPYC).", "r²SCAN single point (18 atoms, 196 k-points, spin-polarised, light settings): 56 s on 16 vCPUs (AMD EPYC).", "r²SCAN relaxation (18 atoms, 196 k-points, spin-polarised, 6 steps): 94 s on 16 vCPUs (AMD EPYC).", "r²SCAN single point, 2 runs (18 atoms, light settings): 15 s (196 k-points) and 22 s (144 k-points, spin-polarised) on 4 vCPUs (AMD EPYC).", "r²SCAN single point, 25 runs (spin-polarised): from 10 s (18 atoms, 196 k-points, light settings) to 59 s (36 atoms, 90 k-points) on 16 vCPUs (AMD EPYC), summing to 9.1 min.", "r²SCAN relaxation, 3 runs (spin-polarised): from 31 s (18 atoms, 96 k-points, 10 steps) to 1.8 min (36 atoms, 54 k-points, 12 steps) on 16 vCPUs (AMD EPYC), summing to 2.8 min.", "r²SCAN single point with band energies, 2 runs (18 atoms, 160 k-points, spin-polarised): 20 s (bands at 16 k-points) and 30 s (bands at 182 k-points) on 16 vCPUs (AMD EPYC).", "Together these used 4.2 vCPU-hours."]}}